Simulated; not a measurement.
{"formula": "K2(N3)I", "space_group": "P4/mbm", "property": "band gap", "method": {"name": "HSE06, without phonons or spin–orbit coupling, but for the values that name the coupling", "program": "dft"}, "notes": ["The change that spin–orbit coupling makes to the gap is from HSE06 made self-consistent with it.", "The remaining notes are on the crystal's structure and ground state.", "r²SCAN makes azides too stable beside N₂. So an azide can seem stable though the real one would release energy by giving off N₂."], "values": {"band_gap_eV": 5.08, "gap_type": "indirect", "valence_top_at": "A", "conduction_bottom_at": "Z", "least_direct_gap_eV": 5.28, "least_direct_gap_at": "Z", "band_gap_with_spin_orbit_eV": 4.94, "gap_type_with_spin_orbit": "direct, or nearly so", "least_direct_gap_with_spin_orbit_eV": 4.94}, "structure": {"cell": {"a": 6.077, "c": 7.712}, "sites": [["K", "4e", 0, 0, 0.2661], ["N", "2c", 0, 0.5, 0.5], ["N", "4h", 0.1368, 0.6368, 0.5], ["I", "2d", 0, 0.5, 0]], "relaxed_in": "r²SCAN", "starting_structure": "a calculated one, made by putting other elements into a structure from the Materials Project or the Crystallography Open Database and relaxing it with the learned potential PET-OMat"}, "ground_state": {"method": "r²SCAN", "program": "dft", "energy_above_hull_meV_per_atom": 8, "band_gap_eV": 4.59, "band_gap_with_spin_orbit_eV": 4.46, "magnetic_order": "none"}, "notes_on_the_results": {"on_the_method": {"known_error": "In our tests on ten ionic halides to which it gave 4 to 6 eV, HSE06 was 1.1 to 2.6 eV narrower than the measured band gap."}}, "run_times": {"this_property": ["HSE06 single point with band energies, 2 runs (12 atoms, 3×3×3 k-mesh): 20 s (bands at 6 k-points) and 21 s (bands at 2 k-points) on 16 vCPUs (Intel Xeon).", "HSE06+SOC single point with band energies (12 atoms, 3×3×3 k-mesh, bands at 2 k-points): 93 s on 16 vCPUs (Intel Xeon).", "Together these used 36 vCPU-minutes."]}}